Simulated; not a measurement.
{"formula": "Cs2PdH4", "space_group": "P4_2/mnm", "property": "refractive index and optical absorption", "method": {"name": "r²SCAN+rVV10 by independent particles, moved to HSE06's gap, without excitons, local fields, phonons or spin–orbit coupling", "program": "dft", "known_error": "In our tests on 54 crystals with direct gaps over 1.2 eV, it missed the refractive index measured below the gap by 3% on average, while Abbe numbers were about a quarter too high, and absorption near the edge was often only half the measured."}, "notes": ["The onsets share the error of HSE06's gap. In our tests on nine compounds of Pd, Pt or Ir without moments, none an oxide, fluoride or chloride, HSE06 missed the measured gap by 0.3 eV on average, either way.", "The remaining notes are on the crystal's structure and ground state.", "The gap in r²SCAN+rVV10 is typically 20 to 30% too narrow, by our tests."], "values": {"refractive_index_at_long_wavelengths": 1.75, "electronic_permittivity": 3.06, "refractive_index_at_589_nm": 1.8, "refractive_index_at_589_nm_by_polarisation": {"across c": 1.79, "along c": 1.81}, "birefringence_at_long_wavelengths": 0.021, "birefringence_at_589_nm": 0.021, "abbe_number": 21, "onset_of_direct_absorption_at_1_per_μm_eV": 4.47, "onset_above_band_gap_eV": 0.25, "onset_of_direct_absorption_at_10_per_μm_eV": 4.77, "direct_absorption_at_589_nm_per_μm": 0, "efficiency_of_an_ideal_solar_cell_0.5_μm_thick_by_direct_absorption_percent": 0.0}, "structure": {"cell": {"a": 6.139, "c": 8.751}, "sites": [["Cs", "4d", 0, 0.5, 0.25], ["Pd", "2a", 0, 0, 0], ["H", "4e", 0, 0, 0.1883], ["H", "4f", 0.19, 0.19, 0]], "relaxed_in": "r²SCAN+rVV10", "starting_structure": "a calculated one from the Materials Project"}, "ground_state": {"method": "r²SCAN+rVV10", "program": "dft", "energy_above_hull_meV_per_atom": 0, "magnetic_order": "none"}, "notes_on_the_results": {"notes": ["Every transition is moved up by 1.09 eV, which makes the least direct gap 4.22 eV, as in HSE06. That is also its band gap.", "The transition across r²SCAN+rVV10's least direct gap, at Γ, is forbidden or nearly so: its Kane energy 2|p|²/m is under 0.01 eV. The first transition at that point whose mean Kane energy is 1 eV or more lies 1.22 eV higher.", "Some polarisation reaches 1 per μm at 4.46 eV, and at 4.62 eV all of them do, a spread of 0.16 eV. By axis, it is first reached at 4.46 eV across c and 4.62 eV along c.", "Up to 11 eV, the mean ε₂, smoothed, has peaks of 6.3 at 5.3 eV and 2.4 at 8.9 eV."]}, "run_times": {"this_property": ["HSE06 single point with band energies (14 atoms, 3×3×3 k-mesh, bands at 3 k-points): 27 s on 16 vCPUs (AMD EPYC).", "r²SCAN+rVV10 single point with independent-particle optics, 2 runs (14 atoms, 64 k-points): 24 s (1 k-point for the optics, 38 empty bands) and 4.9 min (72 empty bands) on 4 vCPUs (Intel Xeon).", "Together these used 28 vCPU-minutes."]}}